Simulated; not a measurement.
{"formula": "RuB2", "space_group": "Pmmn", "property": "optical response and colour of a metal", "method": {"name": "r²SCAN", "program": "dft", "known_error": "In our tests on 21 metals, its reflectance near 633 nm missed the measured one by 4 percentage points in the median, but by 19 to 28 in copper, TiN and AuAl₂, and in an earlier test by 38 in VN."}, "notes": ["The spectrum is that of independent particles, without local fields or spin–orbit coupling. The free electrons' damping isn't calculated, but taken as 0.1 eV. The transitions between bands are smeared by 0.1 eV, and their lifetimes, which would smooth peaks and dips, are left out.", "A reflectance is a flat surface's at normal incidence, and the colour is that of its mirror reflection in daylight. They and ε are means over polarisations. The film is free-standing and has that mean ε, and the sunlight is AM1.5G. The sphere is far smaller than the wavelength, and a value for a range is a mean over photon energy. The dip is the lowest clear local minimum from 390 to 750 nm, and its place is only rough.", "The lowest plasmon is taken as the first energy at which ε₁ rises through zero with an ε₂ under 2, or under 5 if that zero is sharp."], "caution": "The crystal's structure or ground state is in some doubt; see the notes after the results.", "values": {"unscreened_plasma_energy_of_free_electrons_eV": 3.67, "least_unscreened_plasma_energy_over_polarisations_eV": 3.27, "polarisation_of_plasmon_and_onset": "along b", "lowest_plasmon_eV": null, "interband_onset_eV": null, "reflectance_percent": {"450 nm": 35, "550 nm": 46, "633 nm": 48, "650 nm": 49}, "permittivity_at_633_nm": {"ε1": 5.1, "ε2": 19}, "dip_in_reflectance": {"wavelength_nm": 410, "reflectance_percent": 34}, "interband_ε2": {"0.5 eV": 7.4, "0.75 eV": 13, "1 eV": 18, "1.25 eV": 19, "1.5 eV": 23, "2 eV": 18, "3 eV": 9.1, "5 eV": 15}, "colour_CIELAB": {"L*": 73, "a*": -3, "b*": 11, "C*": 11}, "sunlight_absorbed_by_an_opaque_piece_percent": 52, "daylight_through_a_10_nm_film_percent": 26, "width_of_hyperbolic_range_eV": 0.0, "absorption_of_a_small_sphere_in_water_um2_per_um3": {"400 to 700 nm": 13, "700 to 1350 nm": 4.6}, "mean_interband_ε2_from_800_to_2500_nm": 17}, "structure": {"origin_choice": 2, "cell": {"a": 2.867, "b": 4.644, "c": 4.038}, "sites": [["Ru", "2a", 0.25, 0.25, 0.1532], ["B", "4e", 0.25, 0.054, 0.6374]], "relaxed_in": "r²SCAN", "starting_structure": "a measured one from the Crystallography Open Database"}, "ground_state": {"method": "r²SCAN", "program": "dft", "energy_above_hull_meV_per_atom": 0, "magnetic_order": "none"}, "notes_on_the_results": {"notes": ["The free electrons' plasma energy is 3.67 eV (3.3 along a, 4.3 along b and 3.3 along c). The plasmon is given for light polarised along b, where the crystal conducts best. That polarisation's ε₁ first rises through zero at 0.97 eV, but with an ε₂ of 19 that is too damped to count as a plasmon. That polarisation has no plasmon up to 24 eV.", "Up to 8 eV, the mean ε₂ of the transitions between bands has local peaks of 26 at 1.7 eV and 19 at 4.2 eV. For light polarised along b, the ε₂ of the transitions between bands is already over 1 at 0.3 eV, the lowest energy that is looked at, so no onset is given.", "At 633 nm, by axis, ε is 4.2 + 19i along a, 4.8 + 11i along b and 6.3 + 28i along c. Depending on the polarisation, it reflects 50% along a, 39% along b and 56% along c, a contrast of 17 points.", "Between 0.5 and 5 eV, a small sphere of it in water absorbs with its most prominent peak at 2.60 eV, where its cross-section for each volume is 18 μm² per μm³ and ε is 1.8 + 9.1i for the polarisation that absorbs most. By 5 eV that cross-section has risen further, to 32. The sphere's plasmon needs ε₁ near −3.5 and a small ε₂.", "From 4.21 eV to 8 eV, the highest that is looked at, ε₁ is negative for one polarisation and positive for another, and that is the widest of several such stretches. But to count as hyperbolic it has to be larger in size than ε₂ in both, and no such range is 0.05 eV wide. Within that stretch it comes nearest at 6.20 eV, where ε is 3.2 + 7.3i along a, −0.14 + 9.1i along b and −3.3 + 8.8i along c.", "The remaining notes are on the crystal's structure and ground state.", "Learned potentials relaxed some other structures of this formula and put them higher, and DFT didn't calculate them, so one may still be lower."]}, "run_times": {"this_property": ["r²SCAN single point with independent-particle optics (6 atoms, 1,056 k-points, 30 empty bands): 5.3 min on 4 vCPUs (AMD EPYC)."]}}